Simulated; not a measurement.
{"formula": "Mo4Al3", "space_group": "I4/mmm", "property": "Bader charges", "method": {"name": "r²SCAN, with Bader's analysis of the density", "program": "our DFT code", "known_error": "In our tests on over 100 crystals, our DFT code's and VASP's mean charges of an element differed by 0.01 e in the median, and by about 0.3 e at most, in perchlorates, where our DFT code's match a calculation with all the electrons."}, "notes": ["Sites are numbered by element in the order of the structure's list, and are given only where an element's atoms differ by 0.05 e or more.", "A Bader charge is not an oxidation state: in a salt it's usually smaller, and in an alloy it also counts how the atoms share the space.", "Our own script averages the atoms' charges, and gives any maximum of the density on a bond between two like atoms of a non-metal or metalloid to those atoms.", "Electrons between the atoms, as in an electride, count as an atom's unless the density has a maximum there."], "caution": "The crystal's structure or ground state is in some doubt; see the notes after the results.", "structure": {"cell": {"a": 3.234, "c": 20.483}, "sites": [["Mo", "4e", 0, 0, 0.1397], ["Mo", "4e", 0, 0, 0.4267], ["Al", "2a", 0, 0, 0], ["Al", "4e", 0, 0, 0.2864]], "relaxed_in": "r²SCAN", "starting_structure": "a calculated one from the Alexandria database"}, "values": {"mean_charges_e": {"Mo": -0.58, "Al": 0.78}, "charges_of_unlike_sites_e": {"Mo1": -0.75, "Mo2": -0.42, "Al1": 0.98, "Al2": 0.68}, "mean_basin_volumes_Å3": {"Mo": 18.5, "Al": 11.0}}, "ground_state": {"method": "r²SCAN", "program": "our DFT code", "energy_above_hull_meV_per_atom": 75, "magnetic_order": "ferromagnetic", "kind_of_order_is_decided_in_this_method": false}, "notes_on_the_results": {"notes": ["The remaining notes are on the crystal's structure and ground state.", "The magnetic order is undecided, since the lowest states are too close to rank with confidence. DFT often gives a metal weak moments that the real one lacks, so this one's may not be real."]}, "run_times": {"this_property": ["Our DFT code, r²SCAN single point with Bader charges (7 atoms, 1,024 k-points, spin-polarised): 57 s on 4 vCPUs (AMD EPYC)."]}}